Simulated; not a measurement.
{"series": "Loss of a proton from Ce(IV) with 2 × L, at a net charge of +2", "what_changes": "the ligand L", "about": "These values are gathered from the members' own records, and the series may have further members that aren't given here. A pair of members is compared in the methods that have both. The methods disagree on it if two put it in opposite orders, each by more than any stated margin, and it's otherwise too close to tell if one is within that margin. Signs are counted likewise. A percentage is null where the mean size is within the margin. Agreement between methods doesn't show that they're right.", "quantities": [{"quantity": "pKa, with 12 outer waters", "methods_and_checks": ["Single points in def2-TZVPD and SMD water, with any CCSD(T) in a local approximation (DLPNO) and near its basis limit, on B3LYP-D4's structures and vibrations of the lowest forms that a learned potential proposed, at 25 °C. Any CCSD(T) has ωB97M-V's outer waters. All methods share their arrangements, which scatter by about 6 kJ/mol a solute, so small differences between members may be chance. Against 183 pKa values of complexes and oxoacids that were measured, or follow from measured constants, ωB97M-V's values with 12 outer waters were 1.6 powers of ten off on average (26% of their mean size), with a mean error of −0.3. The other methods' average misses were: PBE0-D3(BJ) 2.2, r²SCAN-D4 2.6, CCSD(T) 2.1 (on 81). Between like-charged cases that differ only in the ion or the ligand, the 1548 changes were off by 55% of their measured mean size, and 90% of the 1221 of a power of ten or more had the right sign. Within one oxidation state, the 563 changes were off by 80% of their measured mean size, and 85% of the 362 of a power of ten or more had the right sign. The check of ωB97M-V, whose marks were 2 powers of ten, 50% and 85%, was missed. "], "members": [{"member": "chloride", "note": "[CeCl₂(H₂O)₆]²⁺ ⇌ [CeCl₂(OH)(H₂O)₄]⁺ + H₂O + H⁺.", "ωB97M-V": 0.1, "PBE0-D3(BJ)": -3.2, "r²SCAN-D4": -1.2}, {"member": "fluoride", "note": "[CeF₂(H₂O)₆]²⁺ ⇌ [CeF₂(OH)(H₂O)₄]⁺ + H₂O + H⁺.", "ωB97M-V": 3.5, "PBE0-D3(BJ)": -0.1, "r²SCAN-D4": 0.9}, {"member": "peroxide", "note": "[Ce(HO₂)₂(H₂O)₅]²⁺ ⇌ [Ce(HO₂)(O₂)(H₂O)₅]⁺ + H⁺.", "ωB97M-V": 0.9, "PBE0-D3(BJ)": -0.3, "r²SCAN-D4": -1.3}], "agreement": {"margin": 0.5, "all methods": {"on_each_member's_sign": {"agree": 0, "disagree": 1, "too_close_to_tell": 2}, "on_each_pair's_order": {"agree": 1, "disagree": 0, "too_close_to_tell": 2}}, "PBE0-D3(BJ) against ωB97M-V": {"on_each_member's_sign": {"agree": 0, "disagree": 0, "too_close_to_tell": 3}, "on_each_pair's_order": {"agree": 2, "disagree": 0, "too_close_to_tell": 1}, "mean_difference": -2.7, "mean_absolute_difference_as_percent_of_the_mean_size": 180.0, "mean_absolute_difference_in_changes_between_members_as_percent_of_their_mean_size": 70.6}, "r²SCAN-D4 against ωB97M-V": {"on_each_member's_sign": {"agree": 1, "disagree": 1, "too_close_to_tell": 1}, "on_each_pair's_order": {"agree": 2, "disagree": 0, "too_close_to_tell": 1}, "mean_difference": -2.03, "mean_absolute_difference_as_percent_of_the_mean_size": 135.6, "mean_absolute_difference_in_changes_between_members_as_percent_of_their_mean_size": 38.2}}}, {"quantity": "pKa, with no outer waters", "methods_and_checks": ["Single points in def2-TZVPD and SMD water, with any CCSD(T) in a local approximation (DLPNO) and near its basis limit, on B3LYP-D4's structures and vibrations of the lowest forms that a learned potential proposed, at 25 °C. Each species' form was chosen by ωB97M-V, allowing for outer waters, and so needn't be its lowest without them, or in another method. Against 184 pKa values of complexes and oxoacids that were measured, or follow from measured constants, ωB97M-V's values with no outer waters were 3.7 powers of ten off on average (61% of their mean size), with a mean error of −1.6. The other methods' average misses were: PBE0-D3(BJ) 3.7, r²SCAN-D4 3.6, LC-ωPBE-D3(BJ) 3.8, CCSD(T) 4.3 (on 98). Between like-charged cases that differ only in the ion or the ligand, the 1583 changes were off by 91% of their measured mean size, and 87% of the 1256 of a power of ten or more had the right sign. Within one oxidation state, the 564 changes were off by 118% of their measured mean size, and 85% of the 363 of a power of ten or more had the right sign. The check of ωB97M-V, whose marks were 2 powers of ten, 50% and 85%, was missed. "], "members": [{"member": "chloride", "note": "[CeCl₂(H₂O)₆]²⁺ ⇌ [CeCl₂(OH)(H₂O)₄]⁺ + H₂O + H⁺.", "ωB97M-V": -7.3, "PBE0-D3(BJ)": -5.5, "r²SCAN-D4": -4.8, "LC-ωPBE-D3(BJ)": -7.0}, {"member": "fluoride", "note": "[CeF₂(H₂O)₇]²⁺ ⇌ [CeF₂(OH)(H₂O)₅]⁺ + H₂O + H⁺.", "ωB97M-V": -2.9, "PBE0-D3(BJ)": -1.8, "r²SCAN-D4": -1.6, "LC-ωPBE-D3(BJ)": -2.1}, {"member": "peroxide", "note": "[Ce(HO₂)₂(H₂O)₅]²⁺ ⇌ [Ce(HO₂)(O₂)(H₂O)₅]⁺ + H⁺.", "ωB97M-V": -3.0, "PBE0-D3(BJ)": -1.0, "r²SCAN-D4": -2.5, "LC-ωPBE-D3(BJ)": -1.3}], "agreement": {"margin": 0.5, "all methods": {"on_each_member's_sign": {"agree": 3, "disagree": 0}, "on_each_pair's_order": {"agree": 2, "disagree": 1}}, "PBE0-D3(BJ) against ωB97M-V": {"on_each_member's_sign": {"agree": 3, "disagree": 0}, "on_each_pair's_order": {"agree": 2, "disagree": 0, "too_close_to_tell": 1}, "mean_difference": 1.63, "mean_absolute_difference_as_percent_of_the_mean_size": 37.1, "mean_absolute_difference_in_changes_between_members_as_percent_of_their_mean_size": 20.5}, "r²SCAN-D4 against ωB97M-V": {"on_each_member's_sign": {"agree": 3, "disagree": 0}, "on_each_pair's_order": {"agree": 2, "disagree": 0, "too_close_to_tell": 1}, "mean_difference": 1.43, "mean_absolute_difference_as_percent_of_the_mean_size": 32.6, "mean_absolute_difference_in_changes_between_members_as_percent_of_their_mean_size": 45.5}, "LC-ωPBE-D3(BJ) against ωB97M-V": {"on_each_member's_sign": {"agree": 3, "disagree": 0}, "on_each_pair's_order": {"agree": 2, "disagree": 0, "too_close_to_tell": 1}, "mean_difference": 0.933, "mean_absolute_difference_as_percent_of_the_mean_size": 21.2, "mean_absolute_difference_in_changes_between_members_as_percent_of_their_mean_size": 31.8}}}]}